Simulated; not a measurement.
{"formula": "TiPt6Al", "space_group": "P4/mmm", "property": "plasma frequency and Fermi velocity", "method": {"name": "r²SCAN", "program": "The DFT code and BoltzTraP2 26.3.1", "known_error": "In our tests on 28 metals, its plasma frequencies missed the measured ones by 13% in the median and were mostly too high, most of all in the magnets Fe and FeSn, at 1.7 and 2.6 times the measured."}, "notes": ["BoltzTraP2 interpolated the bands from 405 irreducible k-points. The sums over the Fermi surface are at 300 K, without spin–orbit coupling. The plasma frequency is Drude's, unscreened. All electrons are taken to have one mean free path λ, which isn't calculated. Correlations that make electrons heavier are left out."], "structure": {"cell": {"a": 3.907, "c": 7.798}, "sites": [["Ti", "1a", 0, 0, 0], ["Pt", "1c", 0.5, 0.5, 0], ["Pt", "1d", 0.5, 0.5, 0.5], ["Pt", "4i", 0, 0.5, 0.2481], ["Al", "1b", 0, 0, 0.5]], "relaxed_in": "r²SCAN", "starting_structure": "a calculated one from the Alexandria database"}, "values": {"plasma_frequency_eV": 3.4, "rms_fermi_velocity_1e5_m_per_s": 3.64, "resistivity_times_mean_free_path_1e-16_ohm_m2": 17.0, "lowest_plasma_frequency_eV": 3.38, "highest_plasma_frequency_eV": 3.43, "resistivity_times_mean_free_path_along_best_axis_1e-16_ohm_m2": 16.9, "resistivity_times_mean_free_path_along_worst_axis_1e-16_ohm_m2": 17.0}, "ground_state": {"method": "r²SCAN", "program": "dft", "energy_above_hull_meV_per_atom": 0, "magnetic_order": "none"}, "notes_on_the_results": {"notes": ["The plasma frequency is 3.38 eV in the ab plane and 3.43 along c, with a root mean square of 3.40. On their own k-mesh, these sums have 0.50 states per eV and atom at the Fermi level.", "The resistivity times λ is 17.0 × 10⁻¹⁶ Ω m² in the ab plane and 16.9 along c, with a harmonic mean of 17.0."]}, "run_times": {"this_property": ["r²SCAN single point with band energies, 2 runs (8 atoms, 384 k-points): 15 s (bands at 72 k-points) and 17 s (bands at 168 k-points) on 4 vCPUs (AMD EPYC).", "r²SCAN single point with band energies, 3 runs (8 atoms, 384 k-points): from 9 s (bands at 405 k-points) to 13 s (bands at 320 k-points) on 16 vCPUs (AMD EPYC), summing to 32 s.", "BoltzTraP2, band interpolation and Boltzmann transport, 3 runs (8 atoms, 8 bands): from 4 s (72 irreducible k-points) to 5 s (405 irreducible k-points) on 4 vCPUs (AMD EPYC), summing to 14 s.", "Together these used 12 vCPU-minutes."]}}